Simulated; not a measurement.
{"formula": "CrCo2Pt", "space_group": "P4/mmm", "property": "magnetic ground state among collinear orders", "method": {"name": "r²SCAN", "program": "dft", "known_error": "On metals of V to Ni other than oxides and halides in our tests, it told rightly whether a magnet has a net moment or is an antiferromagnet in 82 of 96, made strong magnets' net moments 14% too large on average, and gave moments to 13 of 22 that have no magnetic order. Its competing phases and elements may have used any of our builds. Put on one zero, their energies agreed within 0.13 meV per atom in nine of ten, but about one magnetic run in fifty ended in another state."}, "notes": ["The moments are spins alone, and a site's is that within a sphere whose radius is about 0.4 of its atom's shortest bond.", "The values with spin–orbit coupling rest on a further run, with no atom moved and the spins started along c. All the others leave it out.", "The polarisation is averaged over about 0.1 eV.", "Moments that are too large can reverse the polarisation's sign, as they do in iron.", "r²SCAN puts the magnetic metals Cr, Fe and Co too low in energy beside many of their compounds, so one that has been made can seem unstable, most of all where that element is among its competing phases.", "In our tests r²SCAN made most magnetic metals' net moments too large, a few by over half. A weak moment can be several times too large, and even a large one may not be real."], "caution": "Some of these results are doubtful; see the notes after them.", "structure": {"cell": {"a": 3.658, "c": 3.764}, "sites": [["Cr", "1a", 0, 0, 0], ["Co", "2e", 0, 0.5, 0.5], ["Pt", "1c", 0.5, 0.5, 0]], "relaxed_in": "r²SCAN", "starting_structure": "a calculated one from the Alexandria database"}, "values": {"magnetic_order": "ferrimagnetic", "kind_of_order_is_decided_in_this_method": true, "net_moment_μB_per_formula_unit": 0.12, "magnetisation_T": 0.028, "site_moments_μB": {"Cr": 3.05, "Co": -1.66, "Pt": -0.08}, "spin_polarisation_at_fermi_level_percent": 89, "with_spin_orbit": {"sizes_of_spin_moments_μB": {"Cr": 3.04, "Co": 1.65}, "net_spin_moment_μB_per_formula_unit": 0.12}, "without_it_on_the_same_k_points": {"sizes_of_spin_moments_μB": {"Cr": 3.05, "Co": 1.66}, "net_spin_moment_μB_per_formula_unit": 0.12}, "list_of_orders": [{"order": "the ground state's order (spins opposed in none of the Co–Co pairs at 2.59 Å, all of the Co–Cr pairs at 2.62 Å and none of the Cr–Cr pairs at 3.76 Å)", "energy_meV_per_magnetic_atom": -195}, {"order": "spins opposed in none of the Co–Co pairs at 2.59 Å, half of the Co–Cr pairs at 2.62 Å and all of the Cr–Cr pairs at 3.76 Å", "energy_meV_per_magnetic_atom": -80}, {"order": "spins opposed in half of the Co–Co pairs at 2.59 Å, half of the Co–Cr pairs at 2.62 Å and none of the Cr–Cr pairs at 3.76 Å", "energy_meV_per_magnetic_atom": -66}, {"order": "parallel spins", "energy_meV_per_magnetic_atom": 0}]}, "ground_state": {"method": "r²SCAN", "program": "dft", "energy_above_hull_meV_per_atom": 158}, "notes_on_the_results": {"notes": ["By their coarse meshes of k-points, the list's energies can be several meV off.", "Spins are parallel out to 2.59 Å, and opposed in all of the Co–Cr pairs at 2.62 Å and in none of the Co–Co pairs at 3.66 Å.", "This is the lowest state found from 16 collinear starts. The list's distances and energies, per Cr or Co atom, are from rougher runs with fewer k-points, on one structure close to the final one. With the two compared states relaxed and with the full k-points, this state lies 188 meV per Cr or Co atom below parallel spins. The list leaves out further states, from −26 up."]}}